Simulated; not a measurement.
{"formula": "Rh4Sb3As", "space_group": "Pm", "property": "band gap", "method": {"name": "HSE06, without phonons or spin–orbit coupling, but for the values that name the coupling", "program": "dft", "known_error": "In our tests HSE06 closed several narrow gaps, of up to 0.3 eV, and an optical one of 0.75 eV. A zero can also be false where the real crystal has a lower symmetry."}, "structure": {"cell": {"a": 5.928, "b": 3.809, "c": 6.346, "beta": 90.3}, "sites": [["Rh", "1a", 0, 0, 0], ["Rh", "1a", 0.4801, 0, 0.0979], ["Rh", "1b", 0.0003, 0.5, 0.5956], ["Rh", "1b", 0.4896, 0.5, 0.4739], ["Sb", "1a", 0.3004, 0, 0.7017], ["Sb", "1a", 0.7996, 0, 0.3786], ["Sb", "1b", 0.6977, 0.5, 0.8864], ["As", "1b", 0.1968, 0.5, 0.2038]], "relaxed_in": "r²SCAN", "starting_structure": "a calculated one from the Open Quantum Materials Database"}, "values": {"band_gap_eV": 0.0, "band_gap_with_spin_orbit_eV": 0.0}, "ground_state": {"method": "r²SCAN", "program": "dft", "energy_above_hull_meV_per_atom": 27, "band_gap_eV": 0.0, "band_gap_with_spin_orbit_eV": 0.0, "magnetic_order": "none"}, "notes_on_the_results": {"notes": ["When HSE06 is made self-consistent with spin–orbit coupling, there is still no gap."]}, "run_times": {"this_property": ["HSE06 single point with band energies (8 atoms, 120 k-points, bands at 8 k-points): 34 s on 16 vCPUs (AMD EPYC).", "r²SCAN+SOC single point with band energies (8 atoms, 180 k-points, with a search for the band edges over many further k-points): 34 s on 16 vCPUs (AMD EPYC).", "HSE06+SOC single point with band energies (8 atoms, 120 k-points, bands at 5 k-points): 3.8 min on 32 vCPUs (AMD EPYC).", "Together these used 2.3 vCPU-hours."]}}